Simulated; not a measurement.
{"material": "amorphous Ta₄₈Hf₂₆Al₁₅Nb₁₁ oxide", "nominal_atomic_percent": {"Al": 4.66, "Hf": 8.07, "Nb": 3.42, "O": 68.94, "Ta": 14.91}, "how_its_cells_were_made": "The learned potential PET-MAD-S 1.6 cooled 6 melts of about 100 atoms (starting temperature 4000 to 4400 K) at 88 to 98 K/ps, with its pressure corrected to DFT's, to 45% of their starting temperature, and then to 300 K in a few ps. VASP, in r²SCAN+rVV10 without spin, then relaxed each glass's atoms and volume at 0 K. Springs kept the hot anions from pairing. So fast a quench leaves more disorder than a real glass has, and the composition may really crystallise or unmix.", "cell": "Number 5 of 6. One cell's values scatter about the glass's.", "atoms_in_the_cell": {"Al": 4, "Hf": 8, "Nb": 3, "O": 67, "Ta": 15}, "structure": {"method": "A learned potential's quench, last relaxed in r²SCAN+rVV10 by our DFT code.", "cubic_cell_side_angstrom": 10.995, "positions_angstrom": {"Al": [[4.83, 5.87, 5.86], [2.66, 2.1, 3.71], [8.81, 8.05, 3.53], [2.98, 8.25, 5.89]], "Hf": [[6.11, 1.27, 6.96], [8.92, 9.09, 0.61], [6.28, 8.86, 5.99], [0.5, 5.67, 6.33], [8.12, 5.22, 5.64], [7.27, 10.78, 3.34], [4.57, 3.83, 0.79], [8.93, 1.88, 0.53]], "Nb": [[6.09, 4.37, 8.45], [5.82, 3.25, 4.0], [9.37, 0.66, 5.91]], "O": [[7.19, 9.65, 10.69], [9.46, 7.49, 10.46], [10.14, 7.73, 4.85], [5.26, 4.63, 10.17], [1.21, 8.26, 10.56], [7.57, 5.6, 9.16], [9.86, 4.68, 2.39], [7.7, 9.2, 7.58], [10.01, 2.22, 5.04], [6.08, 5.13, 4.95], [3.86, 3.4, 3.28], [4.01, 0.1, 0.1], [3.71, 8.99, 9.64], [3.46, 5.75, 4.79], [7.57, 0.7, 1.51], [10.85, 2.06, 10.92], [7.51, 4.07, 7.08], [1.79, 2.57, 9.04], [1.29, 6.42, 8.07], [1.21, 3.93, 6.79], [1.45, 7.36, 5.56], [7.42, 0.58, 5.36], [7.87, 3.76, 3.98], [2.82, 9.45, 7.12], [4.78, 5.14, 7.43], [4.66, 7.62, 6.12], [7.97, 8.96, 4.87], [5.57, 9.66, 4.24], [1.59, 6.82, 2.84], [3.65, 5.48, 1.58], [6.14, 4.31, 2.16], [2.35, 1.97, 5.39], [5.84, 2.56, 8.47], [3.47, 1.2, 7.63], [7.9, 9.03, 2.34], [9.5, 10.07, 9.74], [10.31, 8.24, 2.46], [1.32, 4.2, 3.71], [10.36, 8.3, 8.09], [5.35, 2.57, 5.68], [6.19, 1.62, 3.38], [9.97, 9.95, 6.24], [0.09, 1.17, 7.07], [5.6, 2.15, 0.51], [0.87, 10.1, 3.61], [9.4, 0.0, 3.82], [9.7, 2.08, 2.42], [10.12, 4.77, 5.02], [2.93, 8.81, 4.22], [3.41, 0.6, 3.21], [8.18, 0.9, 7.57], [9.86, 10.82, 1.1], [8.4, 3.91, 0.45], [1.0, 1.93, 3.03], [7.9, 6.4, 1.05], [8.1, 6.4, 3.66], [2.79, 2.8, 0.62], [9.64, 6.23, 6.93], [7.71, 1.2, 10.08], [5.72, 10.97, 9.1], [5.26, 10.4, 6.82], [5.6, 10.34, 1.9], [2.09, 10.98, 9.51], [3.22, 8.95, 1.62], [1.41, 0.05, 1.0], [10.55, 5.41, 9.86], [7.43, 7.07, 6.34]], "Ta": [[10.91, 0.36, 2.55], [0.21, 7.2, 9.35], [2.55, 9.63, 10.97], [1.67, 2.12, 7.11], [4.06, 9.93, 3.03], [9.16, 8.16, 6.6], [7.92, 10.55, 9.05], [8.77, 5.59, 10.5], [7.95, 5.01, 2.37], [5.9, 0.37, 0.21], [2.73, 5.33, 3.16], [1.66, 1.66, 10.64], [3.8, 10.48, 8.33], [0.77, 8.21, 3.8], [10.54, 3.4, 3.63]]}}, "density": {"method": "The volume that VASP's r²SCAN+rVV10 gave after the learned potential's quench.", "known_error": "It was 4% from the measured density (root mean square) in 45 oxide glasses and dense films.", "g_per_cm3": 7.0}, "thermal_conductivity": {"method": "Calculated by the harmonic theory of Allen and Feldman, in r²SCAN+rVV10 without spin, by our plane-wave PAW DFT code. That relaxed the cell's atoms again at its volume, to 0.003 eV/Å, and found its force constants by perturbation theory, at 500 eV and Γ. They were interpolated to 4×4×4 wavevectors, with the long-ranged forces of the Born charges. A mode's diffusivity sums its couplings to the others by the heat flux, and we gave that sum's delta function a Gaussian's standard deviation of 1.2 meV, which is four spacings of the lower half of the modes. The modes have Bose–Einstein statistics, and the structure is frozen at every temperature. Anharmonicity, the long free paths of sound waves, any electrons' heat and a film's interfaces are left out.", "known_error": "It usually reads low, and it failed its check on films. For about 55 bulk oxide glasses at room temperature, it gave a median 0.8 of the measured value, and 0.65 to 1.1 for eight in ten. About a quarter of those were measured as diffusivities, which we multiplied by our own heat capacities. For 19 oxide and nitride films the median was 0.8 too, but that range was 0.5 to 1.6, and it predicted the changes between one laboratory's films no better than assuming none. In–Zn and In–Ga–Zn oxides read 0.45 to 0.75, and no oxide of Hf or Zr could be checked. Other temperatures are nearly unchecked, and the cold values can be much lower still, as Si₃N₄'s was at 100 K.", "at_300_k_w_per_m_k": 0.74, "along_x_y_and_z_at_300_k_w_per_m_k": [0.739, 0.694, 0.787], "by_temperature_w_per_m_k": {"100 K": 0.372, "150 K": 0.505, "200 K": 0.606, "250 K": 0.682, "300 K": 0.74, "400 K": 0.816, "500 K": 0.861, "600 K": 0.889}}, "dielectric_response": {"method": "Perturbation theory in r²SCAN+rVV10 by our DFT code, on a shifted 2×2×2 mesh, with the ions' part from the harmonic modes at Γ. One soft mode can dominate that part in a cell.", "known_error": "These weren't themselves checked against measurements. In 356 oxide cells both constants were a median 2% above those of a method in VASP, whose static constant erred by about 25% against measured oxides. That one was 1.6 to 1.8 times too high for five of nine films with much La or Zr, and only 0.4 to 0.6 of the four highest measured constants, those of Nb₂O₅, SrTa₂O₆, LaLuO₃ and a bismuth borate.", "electronic_dielectric_constant": 4.02, "static_dielectric_constant": 19.1, "mean_born_charges_e": {"Al": 3.28, "Hf": 5.16, "Nb": 5.74, "O": -2.36, "Ta": 5.78}}, "run_times": ["r²SCAN+rVV10 relaxation, perturbation theory with a field and Allen–Feldman sums in our DFT code (97 atoms): 531 s on 16 vCPUs (AMD EPYC)."]}